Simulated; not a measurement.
{"formula": "CaPdSi", "space_group": "P2_1/c", "property": "surface energy and work function", "of": {"face": "(0 1 0)", "termination": "CaPdSi, with CaPdSi at 1.50 Å beneath it as cut"}, "method": {"name": "r²SCAN on a slab", "program": "dft", "known_error": "In our r²SCAN tests, work functions were 0.2 eV too low on average and up to 0.7 (37 faces of 16 crystals), and five elements' mean surface energies within 21% of measurement; compounds' are untested."}, "notes": ["The surface stress is rough: in our test on one face of a metal, it went from 0.8 to 1.9 N/m with the mesh and the thickness.", "The cut breaks 14.7 Ca–Pd (3.12 to 3.30 Å), 14.7 Ca–Si (3.02 to 3.17 Å), 4.9 Pd–Si (2.47 Å), 2.4 Ca–Ca (3.46 Å) and 2.4 Pd–Pd (2.91 Å) bonds per nm², for the two new faces together.", "The slab is bare and stoichiometric. A learned potential (PET-OMat) chose its cut and starting positions, from which r²SCAN relaxed it. A reconstruction may have been missed, and no other thickness was tried."], "caution": "The crystal's structure or ground state is in some doubt; see the notes after the results.", "values": {"surface_energy_J_per_m2": 1.11, "work_function_eV": 3.49, "tensile_surface_stress_averaged_over_directions_N_per_m": 0.8, "outer_atoms_move_out_from_slab_middle_A": {"Ca": 0.04, "Si": -0.09, "Pd": -0.14}}, "structure": {"cell": {"a": 5.883, "b": 5.752, "c": 7.767, "beta": 116.54}, "sites": [["Ca", "4e", 0.2038, 0.1284, 0.3845], ["Pd", "4e", 0.3862, 0.6121, 0.3119], ["Si", "4e", 0.2184, 0.6191, 0.5464]], "relaxed_in": "r²SCAN", "starting_structure": "a calculated one from the Materials Project", "slab": {"atoms": 24, "thickness_A": 11.5, "surface_cell": {"a": 5.88, "b": 7.36, "gamma": 70.9}}}, "ground_state": {"method": "r²SCAN", "program": "dft", "energy_above_hull_meV_per_atom": 7, "magnetic_order": "none"}, "notes_on_the_results": {"notes": ["Another cut of this face gives 1.21 J/m².", "The remaining notes are on the crystal's structure and ground state.", "Learned potentials relaxed some other structures of this formula and put them higher, and DFT didn't calculate them, so one may still be lower."]}, "run_times": {"this_property": ["The learned potential PET-OMat, first guess at the structure, which DFT may not use (12 atoms): 10 s on 4 vCPUs (AMD EPYC).", "The learned potential PET-OMat, screening and relaxations of candidate slabs, 3 runs (at most 112 atoms): from 44 s (1 face) to 3.8 min (16 faces) on 16 vCPUs (AMD EPYC), summing to 5.3 min.", "r²SCAN relaxation in a fixed cell, 5 runs (24 atoms, cell with vacuum, 5 steps): from 28 s to 51 s (both of those: 35 k-points) on 16 vCPUs (AMD EPYC), summing to 3.1 min.", "r²SCAN single point, 8 runs: from 24 s (12 atoms, 910 k-points) to 69 s (24 atoms, 80 k-points, cell with vacuum) on 16 vCPUs (AMD EPYC), summing to 5.4 min.", "Together these used 3.7 vCPU-hours.", "These runs were for 5 cuts of its faces together."]}}